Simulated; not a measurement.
{"formula": "Mn2InTaO6", "space_group": "R3", "property": "band gap", "method": {"name": "HSE06, without phonons or spin–orbit coupling, but for the values that name the coupling", "program": "dft", "known_error": "In our tests on 44 magnetic insulators of 3d metals, HSE06 missed the measured gap, mostly an edge of absorption, by 0.7 eV on average, and was usually too wide."}, "notes": ["The least direct gap is taken within one spin.", "HSE06's band edges were sought on its k-mesh, at points where the ground state's bands lie at or near their edges, and where its own levels pointed to a narrower gap. So a place that symmetry doesn't fix is usually taken from those bands, and is only rough.", "Excitations within a partly filled d shell can absorb light far below this gap.", "That is with the moments along c, and is only an estimate, since a magnet's band edges may be other states in the two methods.", "Coordinates of k are in the reciprocal axes of the conventional cell.", "The remaining notes are on the crystal's structure and ground state.", "r²SCAN+U can choose the wrong magnetic order, or give one to a crystal that really has none."], "structure": {"cell": {"a": 5.389, "c": 14.215}, "sites": [["Mn", "3a", 0, 0, 0], ["Mn", "3a", 0, 0, 0.4966], ["In", "3a", 0, 0, 0.7178], ["Ta", "3a", 0, 0, 0.2148], ["O", "9b", 0.0001, 0.3727, 0.9484], ["O", "9b", 0.0539, 0.6829, 0.7868]], "relaxed_in": "r²SCAN+U (U = 1.7 eV on Mn)", "starting_structure": "a calculated one from the Alexandria database"}, "values": {"band_gap_eV": 3.71, "gap_type": "indirect", "valence_top_at": "near k = (0, 0, 0.68)", "conduction_bottom_at": "Γ", "least_direct_gap_eV": 3.78, "least_direct_gap_at": "Γ", "band_gap_with_spin_orbit_eV": 3.7, "sizes_of_the_largest_moments_within_atomic_spheres_μB": {"Mn": 4.22}}, "ground_state": {"method": "r²SCAN+U", "program": "dft", "energy_above_hull_meV_per_atom": 21, "band_gap_eV": 2.78, "band_gap_with_spin_orbit_eV": 2.77, "magnetic_order": "ferrimagnetic"}, "notes_on_the_results": {"notes": ["Both edges belong to the spin of the negative moments.", "The gap with spin–orbit coupling is HSE06's, less the 0.01 eV that the coupling takes from the gap in r²SCAN+U on this structure."]}, "run_times": {"this_property": ["HSE06 single point with band energies (10 atoms, 4×4×4 k-mesh, bands at 1 k-point, spin-polarised): 22 s on 16 vCPUs (AMD EPYC)."]}}